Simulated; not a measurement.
{"formula": "La2Sc2Ge2O", "space_group": "I4/mmm", "property": "orbital make-up of the electronic states", "method": {"name": "r²SCAN, with Löwdin's projections of the states", "program": "our DFT code", "known_error": "In our tests on 61 crystals, our DFT code and VASP agreed within 0.05 eV on a centre and 1 point on a share nine times in ten, but another choice of orbitals often changes a share by 10 to 60% of itself, and typically moves a centre by 0.1 eV, or by 0.3 for an early metal's d and 0.7 for a metal's p."}, "notes": ["Our DFT code projects the states on free atoms' orbitals, made orthogonal by Löwdin's method, and our own script averages over energy, so counts and shares are approximate.", "A shell's centre is the mean energy of the middle 80% of its filled states, over all its element's atoms, and its marks are the means around their 10% and 90% points. Its count includes its share of the bonds, so a formally empty shell has one too.", "What a shell has below the lowest energy that is counted, as in the 2s bands of N, O and F, is left out, so its count can be short.", "Energies are from the Fermi level, and states are counted down to −12 eV, or −17 for Ge 4s. A shell may have gaps between its marks, so its centre is a mean and needn't be a level. Weight in a distant band can pull a mark far out, and the centre too.", "Densities of states are of both spins, and are converged to about 5%, except beside narrow peaks and in dips. Those at the Fermi level are averaged over about 0.1 eV, so beside a steep edge they take in its tail.", "The rest of the states lies in shells that aren't named, such as most elements' outer s, or in no orbital, as between the atoms. Most metals' empty p shells aren't projected on, so their neighbours' counts and shares take in part of that weight.", "The d shells of La and Sc are wide enough to take in part of the neighbours' states, so their weight in the filled states and at the Fermi level can be too high.", "The f shell of La is empty in the free atom, so its count is mixed in from other states, and its weight in the filled states and at the Fermi level depends much on the projection.", "The remaining notes are on the crystal's structure and ground state.", "r²SCAN can give a metal moments that are too large, or that the real one lacks, and can choose the wrong order."], "structure": {"cell": {"a": 4.327, "c": 16.38}, "sites": [["La", "4e", 0, 0, 0.174], ["Sc", "4c", 0, 0.5, 0], ["Ge", "4e", 0, 0, 0.3798], ["O", "2a", 0, 0, 0]], "relaxed_in": "r²SCAN", "starting_structure": "a calculated one from the Alexandria database"}, "values": {"filled_shells": {"La 5d": {"electrons_per_atom": 2.1, "centre_eV": -2.01, "lower_mark_eV": -6.6, "upper_mark_eV": -0.4}, "La 4f": {"electrons_per_atom": 0.1, "centre_eV": -1.51, "lower_mark_eV": -4.9, "upper_mark_eV": -0.2}, "Sc 3d": {"electrons_per_atom": 1.6, "centre_eV": -2.91, "lower_mark_eV": -7.2, "upper_mark_eV": -0.4}, "Ge 4s": {"electrons_per_atom": 1.4, "centre_eV": -8.37, "lower_mark_eV": -8.8, "upper_mark_eV": -7.1}, "Ge 4p": {"electrons_per_atom": 3.2, "centre_eV": -2.12, "lower_mark_eV": -3.2, "upper_mark_eV": -1.1}, "O 2p": {"electrons_per_atom": 4.9, "centre_eV": -6.23, "lower_mark_eV": -7.0, "upper_mark_eV": -5.6}}, "states_at_the_fermi_level_per_eV_per_atom": 0.4, "mean_states_per_eV_per_atom_in_ranges_from_the_fermi_level": {"−1.5 to 0 eV": 0.36, "−0.3 to 0 eV": 0.36, "0 to 0.3 eV": 0.48, "0 to 1.5 eV": 0.85}, "shares_at_the_fermi_level_percent": {"Sc 3d": 48, "La 5d": 30, "Ge 4p": 9, "La 4f": 5, "O 2p": 1, "the rest": 6}, "states_at_the_fermi_level_per_eV_per_atom_of_its_element": {"La 5d": 0.42, "La 4f": 0.073, "Sc 3d": 0.67, "Ge 4s": 0.006, "Ge 4p": 0.13, "O 2p": 0.028}}, "ground_state": {"method": "r²SCAN", "program": "our DFT code", "energy_above_hull_meV_per_atom": 0, "magnetic_order": "ferromagnetic"}, "notes_on_the_results": {"notes": ["Within 1.5 eV of the Fermi level the density of states, per eV and atom and averaged over about 0.1 eV, is highest (1.24) at +1.45 eV. Within 1.5 eV of the Fermi level it is lowest (0.23) at −0.80 eV."]}, "run_times": {"this_property": ["Our DFT code, r²SCAN single point with density of states (7 atoms, 9×9×9 k-mesh, 16×16×16 k-mesh for the density of states, spin-polarised): 50 s on 16 vCPUs (AMD EPYC)."]}}